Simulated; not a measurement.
{"formula": "TaVRuGa", "space_group": "F-43m", "property": "Bader charges", "method": {"name": "r²SCAN, with Bader's analysis of the density", "program": "our DFT code", "known_error": "In our tests on over 100 crystals, our DFT code's and VASP's mean charges of an element differed by 0.01 e in the median, and by about 0.3 e at most, in perchlorates, where our DFT code's match a calculation with all the electrons."}, "notes": ["A Bader charge is not an oxidation state: in a salt it's usually smaller, and in an alloy it also counts how the atoms share the space.", "Our own script averages the atoms' charges, and gives any maximum of the density on a bond between two like atoms of a non-metal or metalloid to those atoms.", "Electrons between the atoms, as in an electride, count as an atom's unless the density has a maximum there.", "The values leave out spin–orbit coupling.", "The remaining notes are on the crystal's structure and ground state.", "r²SCAN can give a metal moments that are too large, or that the real one lacks, and can choose the wrong order."], "structure": {"cell": {"a": 6.203}, "sites": [["Ta", "4a", 0, 0, 0], ["V", "4c", 0.25, 0.25, 0.25], ["Ru", "4d", 0.75, 0.75, 0.75], ["Ga", "4b", 0.5, 0.5, 0.5]], "relaxed_in": "r²SCAN", "starting_structure": "a calculated one from the Alexandria database"}, "values": {"mean_charges_e": {"Ta": 0.8, "V": 0.69, "Ru": -1.36, "Ga": -0.13}, "mean_basin_volumes_Å3": {"Ta": 15.0, "V": 11.2, "Ru": 19.4, "Ga": 14.0}}, "ground_state": {"method": "r²SCAN", "program": "our DFT code", "energy_above_hull_meV_per_atom": 11, "magnetic_order": "ferromagnetic"}, "run_times": {"this_property": ["Our DFT code, r²SCAN single point with Bader charges (4 atoms, 15×15×15 k-mesh, spin-polarised): 1.8 min on 4 vCPUs (Intel Xeon)."]}}